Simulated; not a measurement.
{"formula": "Ti4HgCdN2", "space_group": "P-6m2", "property": "electric field gradients and quadrupole couplings", "method": {"name": "r²SCAN", "program": "dft", "known_error": "These runs use's own PAW data, which differ from the ground state's."}, "notes": ["The gradients are for atoms at rest. Vzz is the tensor's principal value of largest size. A coupling is the size of eQVzz/h, for the isotope's tabulated quadrupole moment Q (Stone, IAEA, INDC(NDS)-0833, 2021). A site's number counts its element's sites in the structure's order.", "Spin–orbit coupling is left out, which can move the gradients at and beside Hg. In our tests it moved some heavy elements' by next to nothing, and Bi's in Bi₂Se₃ by over half.", "We haven't compared a gradient at Hg with measurement, so the known error doesn't cover it."], "caution": "Some of these results are doubtful; see the notes after them.", "values": {"sites": {"Ti1": {"Vzz_1e21_V_per_m2": 2.57, "asymmetry": 0.0, "isotope": "49Ti", "quadrupole_coupling_size_MHz": 15.3, "highest_NQR_line_MHz": 3.29}, "Ti2": {"Vzz_1e21_V_per_m2": 2.31, "asymmetry": 0.0, "isotope": "49Ti", "quadrupole_coupling_size_MHz": 13.8, "highest_NQR_line_MHz": 2.96}, "Hg": {"Vzz_1e21_V_per_m2": -50.1, "asymmetry": 0.0, "Vzz_axis": "along c", "isotope": "201Hg", "quadrupole_coupling_size_MHz": 469, "highest_NQR_line_MHz": 234}, "Cd": {"Vzz_1e21_V_per_m2": -17.1, "asymmetry": 0.0}, "N": {"Vzz_1e21_V_per_m2": -0.26, "asymmetry": 0.0, "isotope": "14N", "quadrupole_coupling_size_MHz": 0.128, "highest_NQR_line_MHz": 0.096}}}, "structure": {"cell": {"a": 3.071, "c": 13.929}, "sites": [["Ti", "2g", 0, 0, 0.3253], ["Ti", "2h", "1/3", "2/3", 0.1697], ["Hg", "1a", 0, 0, 0], ["Cd", "1d", "1/3", "2/3", 0.5], ["N", "2i", "2/3", "1/3", 0.2475]], "relaxed_in": "r²SCAN", "starting_structure": "a calculated one from the Open Quantum Materials Database"}, "ground_state": {"method": "r²SCAN", "program": "dft", "energy_above_hull_meV_per_atom": 0, "magnetic_order": "none"}, "notes_on_the_results": {"notes": ["At Ti1, Ti2, Cd and N, a coarser mesh of k-points may change the gradient by up to a quarter, or by 0.04 × 10²¹ V/m² where it is small."]}, "run_times": {"this_property": ["r²SCAN single point with electric field gradients (8 atoms, 4,374 k-points): 2.0 min on 4 vCPUs (Intel Xeon).", "r²SCAN single point with electric field gradients on a coarser k-mesh as a check (8 atoms, 2,205 k-points): 85 s on 4 vCPUs (Intel Xeon).", "Together these used 14 vCPU-minutes."]}}